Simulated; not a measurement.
{"formula": "SrS2", "space_group": "I4/mcm", "property": "point defect", "of": {"defect": "F on S's site"}, "method": {"name": "r²SCAN supercell at one k-point, searched from several starting structures in PBEsol, corrected for its size, and set against HSE06's band edges", "program": "VASP 6.6.1, with our DFT code for the band edges and the permittivity, and pydefect 0.10.1 for the correction", "known_error": "Twenty donors' levels were 0.15 eV from measured ones on average, but the seven deeper than 0.1 eV were 0.4 off and the worst 1.4, and localised holes were up to 0.8 eV too deep; formation energies were 0.5 eV off for Schottky and Frenkel pairs, nearly all in halides, and a like calculation of neutral oxygen vacancies was 0.8 eV off."}, "notes": ["Charges from +1 to −1 were calculated, in a supercell of 48 atoms whose images lie 11.6 Å apart. There, at one mean-value k-point, away from Γ, VASP relaxed ten defect structures with PBEsol, and then, with r²SCAN, the best at each charge that the defect held. A relaxation stops, often at its first step in the second functional, once it is predicted to gain under 4 meV more in the first or 8 meV in the second, and that gain is counted. One that runs out of steps may have up to 50 meV left. The size correction (after Kumagai and Oba) uses a static permittivity of 9.2 to 9.5 by axis.", "Only the nearest neighbours are listed, so longer bonds may be left out.", "The remaining notes are on the crystal's structure and ground state.", "The measured crystal that matches it was made under high pressure, and may be only metastable at normal pressure.", "The gap in r²SCAN is typically 20 to 30% too narrow, by our tests."], "caution": "Some of these results are doubtful; see the notes after them.", "structure": {"cell": {"a": 6.128, "c": 7.683}, "sites": [["Sr", "4a", 0, 0, 0.25], ["S", "8h", 0.1218, 0.6218, 0]], "relaxed_in": "r²SCAN", "starting_structure": "a measured one from the Crystallography Open Database"}, "values": {"host_band_gap_eV": 2.35, "stable_charges": [0, -1], "further_charges_may_be_stable": true, "transition_levels": [{"charges": "0/-1", "above_valence_band_eV": 0.31, "below_conduction_band_eV": 2.04, "kind": "hole localised at the defect"}], "formation_energy_with_fermi_level_at_valence_band_top_eV": {"0": 1.9, "-1": 2.21}, "formation_energy_with_fermi_level_in_mid_gap_eV": 1.03, "growth_for_these_energies": {"favours_the_defect": "most", "chemical_potentials_from_elements_at_0_K_eV": {"F": -3.9, "S": 0.0}, "in_equilibrium_with": ["the phases into which the crystal would decompose, in its place", "elemental S", "solid SrS from the Materials Project", "solid SrF₂ from the Materials Project"]}, "unpaired_electrons": {"0": 1, "-1": 0}, "capture_of_a_carrier": {"charge_before": 0, "captures": "electron", "zero_phonon_line_eV": 2.04, "relaxation_energy_eV": 0.67, "mean_phonon_energy_meV": 26, "huang_rhys_factor": 25.8, "classical_barrier_to_nonradiative_capture_eV": 0.71, "emission_peak_if_radiative_eV": 1.37, "emission_width_at_300_K_eV": 0.45}}, "ground_state": {"method": "r²SCAN", "program": "our DFT code", "energy_above_hull_meV_per_atom": 22, "magnetic_order": "none"}, "notes_on_the_results": {"notes": ["Aligned by the mean electrostatic potential, HSE06's valence-band top lies 0.40 eV below r²SCAN's, and its conduction-band bottom 0.27 eV above r²SCAN's, whose gap is 1.68 eV with the supercell's settings. Unless it is said below, a deep level stays put while those edges move, so its depth changes by that edge's shift.", "At the level (0/−1) the hole is localised on a single S (one with 4 Sr neighbours). Its energy is taken from the orbital that it empties, in the distorted cell with that orbital filled, since r²SCAN would spread it out, and moves with the valence-band top from r²SCAN to HSE06. It isn't known whether the defect can turn positive, since no starting structure put a second hole into the first one's distortion.", "At a charge of −1, it has 2 Sr at 2.30 Å, where S had 1 S at 2.11 Å (of which 1 S is now 3.02 Å away), and lies 1.2 Å off the site. At a charge of 0 the defect has the localised hole. 62% of its orbital is on one S, with 19% on another S nearby. The first S's 4 bonds to Sr, of 2.94 to 3.02 Å, change by between −0.04 and +0.12 Å. The S moves 0.20 Å relative to those neighbours.", "These energies put the crystal 22 meV per atom above its competing phases of other formulas, which is within the functional's error, so it is taken as level with them, which narrows the chemical potentials' range or fixes them.", "At a charge of 0 the defect can capture an electron from the conduction-band bottom, which frees 2.04 eV. The atoms then move, by 3.6 amu^½ Å in mass-weighted distance, and give 0.67 eV to phonons, so the emission peaks at 1.37 eV. Of that relaxation, 0.19 eV is the correction for the cell's size, mostly for the ions' polarisation beyond it. The motion and its forces are only those within the cell. By the forces that set off that motion, the phonons' mean energy is 26 meV, and so the Huang–Rhys factor is 26. That makes the band 0.31 eV wide at half its height in the cold, and 0.45 eV at 300 K. The two states' parabolas cross 0.71 eV up, which is the classical barrier to capture without light. Any error in HSE06's gap passes into these energies. Stiff modes rule the phonons' mean energy, so the Huang–Rhys factor is a lower bound. The electron is taken from its band's edge, though by this method it first traps itself in this crystal, by 0.83 eV, which would lower the zero-phonon line by as much. In our tests in GaN, this method's emission peaks were 0.15 to 0.9 eV too low.", "F₂ is taken as no richer than at 1000 K and 1 bar, and all else is at 0 K. With the Fermi level less than 0.14 eV below the conduction-band bottom its energy is below zero, so it would form until it had pushed the Fermi level back.", "The remaining notes are on the crystal's structure and ground state.", "Only estimates put some other structures of this formula higher, so one may still be lower. They rest partly on a stored DFT result in ABINIT's r²SCAN, shifted by a fit to the scale of our DFT code's r²SCAN, and partly on a structure that a learned potential relaxed, and DFT didn't."]}, "run_times": {"this_property": ["Our DFT code, r²SCAN single point (6 atoms, 75 k-points): 6 s on 4 vCPUs (Intel Xeon Platinum 8259CL).", "Our DFT code, HSE06 single point with band energies (6 atoms, 75 k-points, bands at 4 k-points): 20 s on 16 vCPUs (Intel Xeon).", "Our DFT code, r²SCAN single point with band energies (6 atoms, 5×5×5 k-mesh, bands at 4 k-points): 7 s on 4 vCPUs (Intel Xeon).", "Our DFT code, r²SCAN DFPT Γ-point phonons, permittivity and Born charges with their ground state (6 atoms, 5×5×5 k-mesh, further k-points of its own for the field's response): 10 s on 16 vCPUs (AMD EPYC).", "pydefect, finite-size charge corrections, 19 runs: 1 to 4 s each on 4 vCPUs, summing to 48 s.", "Its runs, timed or not, include those on the perfect crystal, and any on an element, but not those behind its hull of competing phases."]}}